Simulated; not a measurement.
{"formula": "Cs3Rb3Te2Se4", "space_group": "P-62m", "property": "electric field gradients and quadrupole couplings", "method": {"name": "r²SCAN+rVV10", "program": "dft", "known_error": "In our tests on 74 crystals, 83 quadrupole couplings of various elements lay typically 10% from the measured ones, and within 25% four times in five, though small ones can be far off."}, "notes": ["The gradients are for atoms at rest. Vzz is the tensor's principal value of largest size. A coupling is the size of eQVzz/h, for the isotope's tabulated quadrupole moment Q (Stone, IAEA, INDC(NDS)-0833, 2021).", "Spin–orbit coupling is left out, which can move the gradients at and beside Te. In our tests it moved some heavy elements' by next to nothing, and Bi's in Bi₂Se₃ by over half.", "The remaining notes are on the crystal's structure and ground state.", "Without spin–orbit coupling, a narrow gap in r²SCAN+rVV10 of a compound of Sb, Te, Hg or Tl can be too wide as well as too narrow.", "With spin–orbit coupling a gap in r²SCAN+rVV10 is usually too narrow, so it needn't be nearer the real one than the gap without."], "structure": {"cell": {"a": 9.648, "c": 6.528}, "sites": [["Cs", "3f", 0.3693, 0, 0], ["Rb", "3g", 0.6694, 0, 0.5], ["Te", "2e", 0, 0, 0.2138], ["Se", "4h", "1/3", "2/3", 0.3153]], "relaxed_in": "r²SCAN+rVV10", "starting_structure": "a calculated one from the Open Quantum Materials Database"}, "values": {"sites": {"Cs": {"Vzz_1e21_V_per_m2": 2.12, "asymmetry": 0.37, "isotope": "133Cs", "quadrupole_coupling_size_MHz": 0.176, "highest_NQR_line_MHz": 0.037}, "Rb": {"Vzz_1e21_V_per_m2": -1.72, "asymmetry": 0.77, "Vzz_axis": "at right angles to c", "isotope": "87Rb", "quadrupole_coupling_size_MHz": 5.54, "highest_NQR_line_MHz": 3.03}, "Te": {"Vzz_1e21_V_per_m2": 86.0, "asymmetry": 0.0}, "Se": {"Vzz_1e21_V_per_m2": 62.1, "asymmetry": 0.0}}}, "ground_state": {"method": "r²SCAN+rVV10", "program": "dft", "energy_above_hull_meV_per_atom": 32, "magnetic_order": "none"}, "run_times": {"this_property": ["r²SCAN+rVV10 single point with electric field gradients (12 atoms, 96 k-points): 38 s on 4 vCPUs (Intel Xeon)."]}}